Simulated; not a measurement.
{"material": "amorphous SiO₂/largely crystalline HfO₂ with an oxide layer of 75% Mg and 25% Pr", "family": "dipole layers between amorphous silica and largely crystalline hafnia", "design": {"dopant": "Mg", "codopant": "Pr", "share": 25}, "added_cations_1e14_per_cm2": {"Mg": 5.44, "Pr": 1.81}, "method": "Learned potentials made this structure. NEP89 quenched the two films, and PET-MAD relaxed them, and then, with every mass set to 25 u, melted the middle of the stack at 5000 K, held it at 3200 K for 4.5 ps, cooled it to 1400 K in 9 ps and then to 100 K, and relaxed it. r²SCAN in our DFT code at 500 eV (PAW, Γ point, dipole correction) then relaxed it for up to 12 steps, towards 0.12 eV/Å. Atoms tagged 0 stayed where the potentials put them, and those tagged 2 moved as one body. The undoped stacks' and crystalline oxides' values were calculated beforehand in our DFT code, with the same PAW files. A threshold shift is the vacuum step of a blank, which is the same stack with a layer of HfO₂, less this stack's. The learned potential is poor for open 4f shells, so it melted La in place of Pr, and only the DFT relaxation tells the two apart. There Pr is trivalent, with its 4f electrons held in the core, so their levels are left out of the gap.", "check_against_measurements": "This method missed its check: for six elements, differences between mean shifts were 0.32 V off, where 0.25 was allowed and predicting no change gives 0.44. That supports a large change's direction, and not its size. The other quantities are unchecked. No measured shift was compared for Pr.", "limits": "There is no silicon channel, gate metal or fixed charge, and the layer was put at the interface by hand. The potentials have no explicit long-range electrostatics. PET-MAD's energies favour large dipoles more than r²SCAN's do, so it probably exaggerates differences between layers. The slab's free faces can set its gap. The melt's height is fixed by an assumed volume for each oxide, which the added thickness mostly repeats.", "note": "This is one small glass. Its step scatters from glass to glass by 0.6 to 1.2 V, depending on the layer, so only the mean of many is a prediction. A state's shares are as our DFT code divides it among the atoms, and another division would give other shares.", "caution": "Some of these results are doubtful; see the notes after them.", "zero_of_the_shifts": "The blank only adds HfO₂ to HfO₂, which should shift nothing, yet its vacuum step lies 0.26 ± 0.05 V from that of the stack with no layer, for an unknown cause. So the zero of these shifts is unsure by about that much, and those from the blank were mostly more negative than the measured ones.", "threshold_shift_of_all_cells_V": {"mean": -0.412, "standard_error": 0.072, "cells": 128, "mean_from_the_stack_with_no_layer": -0.147}, "r2SCAN": {"vacuum_step_hafnia_less_silica_eV": -1.629, "slab_gap_eV": 3.214, "highest_filled_state_shares": {"O": 0.95, "Si": 0.04, "Hf": 0.0, "Mg": 0.02, "Pr": 0.0}, "lowest_empty_state_shares": {"O": 0.46, "Si": 0.53, "Hf": 0.0, "Mg": 0.01, "Pr": 0.0}, "threshold_shift_V": 0.538, "largest_force_left_eV_per_angstrom": 0.082, "dopants": {"Mg": {"effective_coordination_number": 3.83, "oxygen_bond_angstrom": 2.0, "share_of_its_oxygens_on_Si": 0.78, "share_of_its_oxygens_on_Hf": 0.33}, "Pr": {"effective_coordination_number": 5.6, "oxygen_bond_angstrom": 2.408, "share_of_its_oxygens_on_Si": 0.45, "share_of_its_oxygens_on_Hf": 0.73}}, "Si_O_Si_bridges": 38, "oxygens_on_one_Si": 19, "O_O_bonds": 0}, "structure_from_the_learned_potentials": {"cell_angstrom": [10.5, 10.5, 28.0], "elements": "O O O Si O O Si Si O O O O O O Si O O Si Si O O O Si O O Si Si Si Si O O O Si Si O O O O O O O O O Si O Si O O O O O O Si Si Si O Si O Si O Si O O Si O Si Si O O O O O O O Hf Hf O O O Hf O O O Hf O Hf Hf O O O O Hf O Hf O O Hf O Hf O Hf O O Hf O Hf O O O O O O Hf O O O O Hf Hf Hf O O O O O Hf O Hf O O O Hf Hf Hf O O Hf O Hf O O O O O Mg O Mg Mg Pr O O O Pr Mg O Mg O O O Mg O", "tags": "01010100010011000111100111110000001010000111001100110011100000001111001121211112211112222111111121111222212212222111221122211112121121122122112111111111111111111", "positions_angstrom": [[1.491, 1.993, 8.659], [0.703, 2.503, 14.435], [9.067, 2.102, 5.153], [3.803, 4.671, 11.426], [9.126, 8.83, 7.311], [0.54, 7.826, 14.738], [10.117, 4.784, 8.035], [3.852, 3.66, 6.322], [1.049, 8.034, 7.377], [2.266, 7.251, 9.519], [8.272, 7.332, 5.31], [5.706, 0.946, 7.88], [9.828, 1.866, 10.198], [0.217, 10.248, 8.66], [5.2, 6.271, 6.936], [8.322, 10.027, 5.115], [3.523, 3.583, 7.882], [0.627, 0.982, 9.582], [9.85, 2.93, 13.637], [10.098, 3.645, 12.167], [5.383, 4.461, 11.001], [2.605, 4.09, 5.41], [10.39, 8.672, 8.313], [4.971, 8.266, 12.857], [7.861, 3.483, 10.726], [2.02, 10.222, 12.213], [3.887, 7.846, 11.709], [9.498, 3.421, 10.673], [1.323, 4.971, 5.784], [8.034, 4.657, 5.507], [4.728, 7.453, 5.931], [4.507, 6.543, 8.384], [7.152, 0.854, 8.631], [3.943, 8.838, 6.226], [3.608, 3.833, 12.806], [4.949, 4.838, 6.232], [10.079, 4.545, 9.637], [9.481, 3.463, 7.331], [6.614, 1.457, 5.434], [8.233, 0.871, 7.412], [0.058, 4.29, 5.045], [4.5, 8.309, 10.291], [3.345, 0.484, 12.733], [3.636, 7.762, 8.981], [1.112, 4.947, 7.412], [1.286, 8.006, 5.765], [1.351, 0.365, 10.895], [3.842, 1.879, 10.044], [4.82, 10.1, 5.8], [6.773, 6.34, 7.198], [2.428, 8.63, 11.912], [9.973, 7.984, 9.722], [9.26, 3.594, 5.714], [5.319, 1.043, 6.29], [2.918, 2.863, 9.216], [10.376, 7.065, 12.29], [4.898, 7.724, 14.516], [9.29, 6.03, 7.395], [9.034, 8.709, 5.686], [0.013, 8.662, 5.037], [8.076, 6.075, 6.314], [2.578, 8.879, 5.376], [1.52, 6.485, 5.287], [8.101, 0.973, 5.789], [3.519, 6.251, 11.841], [0.008, 6.568, 13.819], [6.932, 4.66, 11.542], [7.514, 6.109, 11.347], [3.565, 8.89, 7.806], [4.25, 2.17, 5.894], [5.235, 9.192, 15.14], [7.355, 0.337, 10.029], [6.778, 5.335, 22.257], [6.141, 1.301, 12.539], [4.066, 5.572, 22.357], [3.182, 8.952, 18.267], [7.997, 9.401, 12.435], [2.285, 0.744, 19.009], [2.32, 3.794, 19.06], [4.182, 1.67, 22.396], [8.09, 0.221, 22.399], [6.744, 9.841, 18.205], [7.542, 3.807, 19.164], [6.398, 3.53, 17.408], [6.149, 6.73, 14.718], [6.847, 7.263, 21.57], [1.284, 3.528, 20.788], [5.144, 7.285, 22.79], [10.364, 3.453, 22.376], [6.222, 3.773, 15.452], [9.803, 0.084, 18.201], [0.74, 3.933, 16.024], [1.944, 6.742, 19.184], [5.887, 0.257, 16.576], [8.077, 1.309, 20.061], [1.565, 8.925, 17.198], [9.44, 9.043, 22.192], [9.037, 8.721, 16.414], [3.242, 5.595, 18.089], [3.907, 10.39, 17.081], [9.072, 1.862, 18.405], [7.906, 8.021, 22.963], [8.193, 6.145, 20.426], [9.056, 5.072, 21.951], [5.573, 1.919, 20.963], [3.267, 2.204, 18.158], [2.596, 2.079, 21.315], [4.776, 5.359, 20.542], [2.493, 4.968, 16.336], [2.212, 4.985, 21.794], [2.861, 10.462, 22.556], [8.365, 8.976, 20.482], [6.268, 3.841, 20.809], [2.141, 2.356, 16.566], [3.106, 9.267, 20.275], [4.147, 7.329, 17.763], [10.139, 6.732, 22.436], [4.055, 8.899, 22.026], [7.505, 5.333, 14.897], [9.106, 5.351, 18.489], [4.513, 3.62, 22.871], [5.374, 10.48, 22.517], [7.901, 3.259, 21.855], [7.26, 0.302, 14.937], [9.558, 7.338, 18.514], [8.561, 9.109, 18.385], [4.998, 1.496, 15.082], [9.267, 1.764, 21.733], [7.679, 5.272, 17.009], [0.088, 0.315, 22.344], [4.696, 4.21, 18.139], [6.742, 2.183, 14.235], [6.71, 0.079, 20.891], [0.197, 7.639, 16.704], [10.454, 5.664, 16.88], [2.759, 7.313, 22.252], [1.569, 0.183, 20.823], [7.627, 1.874, 17.025], [1.176, 6.79, 21.045], [5.681, 8.734, 20.623], [0.103, 1.871, 20.189], [10.392, 5.03, 20.273], [0.718, 8.759, 21.159], [5.264, 1.819, 17.892], [2.939, 5.264, 14.25], [10.061, 3.46, 17.753], [1.012, 7.412, 10.825], [4.34, 1.938, 11.892], [9.342, 9.71, 14.262], [1.009, 10.266, 13.464], [2.753, 4.182, 10.262], [8.963, 6.512, 14.306], [2.725, 0.64, 15.064], [8.623, 7.671, 11.354], [9.13, 3.802, 14.833], [6.143, 9.869, 13.349], [0.921, 5.265, 14.191], [8.81, 1.692, 13.308], [3.498, 7.042, 14.664], [7.962, 0.841, 11.718], [7.02, 4.139, 13.116]]}, "structure_after_r2SCAN": {"cell_angstrom": [10.5, 10.5, 28.0], "elements": "O O O Si O O Si Si O O O O O O Si O O Si Si O O O Si O O Si Si Si Si O O O Si Si O O O O O O O O O Si O Si O O O O O O Si Si Si O Si O Si O Si O O Si O Si Si O O O O O O O Hf Hf O O O Hf O O O Hf O Hf Hf O O O O Hf O Hf O O Hf O Hf O Hf O O Hf O Hf O O O O O O Hf O O O O Hf Hf Hf O O O O O Hf O Hf O O O Hf Hf Hf O O Hf O Hf O O O O O Mg O Mg Mg Pr O O O Pr Mg O Mg O O O Mg O", "tags": "01010100010011000111100111110000001010000111001100110011100000001111001121211112211112222111111121111222212212222111221122211112121121122122112111111111111111111", "positions_angstrom": [[1.491, 1.993, 8.659], [0.635, 2.418, 14.388], [9.067, 2.102, 5.153], [3.749, 4.61, 11.414], [9.126, 8.83, 7.311], [0.394, 7.682, 14.704], [10.117, 4.784, 8.035], [3.852, 3.66, 6.322], [1.049, 8.034, 7.377], [2.255, 7.216, 9.493], [8.272, 7.332, 5.31], [5.706, 0.946, 7.88], [9.795, 1.847, 10.107], [0.232, 10.241, 8.625], [5.2, 6.271, 6.936], [8.322, 10.027, 5.115], [3.523, 3.583, 7.882], [0.611, 0.975, 9.553], [9.781, 2.795, 13.566], [10.005, 3.56, 12.123], [5.314, 4.369, 10.953], [2.605, 4.09, 5.41], [10.39, 8.672, 8.313], [4.867, 8.221, 12.815], [7.808, 3.429, 10.584], [1.956, 10.16, 12.178], [3.803, 7.799, 11.654], [9.444, 3.379, 10.608], [1.323, 4.971, 5.784], [8.034, 4.657, 5.507], [4.728, 7.453, 5.931], [4.507, 6.543, 8.384], [7.152, 0.854, 8.631], [3.943, 8.838, 6.226], [3.546, 3.798, 12.803], [4.949, 4.838, 6.232], [10.068, 4.541, 9.636], [9.481, 3.463, 7.331], [6.614, 1.457, 5.434], [8.233, 0.871, 7.412], [0.058, 4.29, 5.045], [4.458, 8.311, 10.274], [3.286, 0.429, 12.661], [3.617, 7.752, 8.963], [1.112, 4.947, 7.412], [1.286, 8.006, 5.765], [1.27, 0.346, 10.894], [3.846, 1.842, 9.996], [4.82, 10.1, 5.8], [6.773, 6.34, 7.198], [2.342, 8.572, 11.86], [9.969, 7.96, 9.703], [9.26, 3.594, 5.714], [5.319, 1.043, 6.29], [2.909, 2.836, 9.198], [10.325, 6.933, 12.228], [4.803, 7.601, 14.427], [9.29, 6.03, 7.395], [9.034, 8.709, 5.686], [0.013, 8.662, 5.037], [8.076, 6.075, 6.314], [2.578, 8.879, 5.376], [1.52, 6.485, 5.287], [8.101, 0.973, 5.789], [3.476, 6.202, 11.782], [-0.108, 6.437, 13.759], [6.875, 4.559, 11.446], [7.453, 6.011, 11.272], [3.565, 8.89, 7.806], [4.25, 2.17, 5.894], [5.307, 8.975, 15.117], [7.371, 0.201, 9.968], [6.446, 5.271, 22.08], [6.152, 1.168, 12.466], [3.734, 5.508, 22.18], [3.006, 8.91, 18.119], [7.973, 9.234, 12.382], [2.106, 0.684, 18.869], [2.072, 3.751, 18.956], [3.85, 1.605, 22.219], [7.758, 0.156, 22.222], [6.528, 9.761, 18.103], [7.3, 3.698, 19.016], [6.174, 3.407, 17.261], [5.973, 6.502, 14.508], [6.515, 7.198, 21.393], [0.952, 3.464, 20.611], [4.812, 7.221, 22.613], [10.032, 3.388, 22.199], [6.038, 3.64, 15.302], [9.567, -0.018, 18.109], [0.621, 3.87, 15.987], [1.64, 6.643, 19.015], [5.733, 0.111, 16.418], [7.766, 1.237, 19.894], [1.365, 8.868, 17.123], [9.108, 8.978, 22.015], [8.897, 8.587, 16.31], [3.093, 5.533, 18.126], [3.736, 10.237, 16.834], [8.826, 1.763, 18.265], [7.574, 7.956, 22.786], [7.861, 6.081, 20.249], [8.724, 5.008, 21.774], [5.241, 1.855, 20.786], [3.11, 2.182, 18.123], [2.264, 2.015, 21.138], [4.444, 5.295, 20.365], [2.342, 4.971, 16.348], [1.88, 4.921, 21.617], [2.529, 10.397, 22.379], [8.033, 8.912, 20.304], [5.936, 3.777, 20.632], [2.066, 2.367, 16.498], [2.768, 9.178, 20.118], [3.987, 7.251, 17.764], [9.807, 6.668, 22.259], [3.723, 8.835, 21.849], [7.368, 5.179, 14.755], [8.846, 5.245, 18.33], [4.181, 3.555, 22.694], [5.042, 10.416, 22.34], [7.569, 3.195, 21.678], [7.228, 0.154, 14.849], [9.343, 7.231, 18.43], [8.329, 8.991, 18.234], [4.94, 1.332, 14.906], [8.935, 1.7, 21.556], [7.442, 5.158, 16.86], [-0.244, 0.25, 22.167], [4.514, 4.042, 18.161], [6.739, 2.047, 14.174], [6.378, 0.015, 20.714], [0.053, 7.513, 16.68], [10.208, 5.548, 16.764], [2.427, 7.248, 22.075], [1.237, 0.119, 20.646], [7.424, 1.794, 16.834], [0.844, 6.726, 20.868], [5.348, 8.669, 20.446], [-0.203, 1.793, 20.02], [10.072, 4.96, 20.117], [0.386, 8.694, 20.982], [5.053, 1.691, 17.715], [2.837, 5.204, 14.252], [9.864, 3.342, 17.65], [0.973, 7.292, 10.783], [4.356, 1.833, 11.835], [9.299, 9.577, 14.199], [0.972, 10.188, 13.454], [2.693, 4.121, 10.259], [8.834, 6.348, 14.183], [2.612, 0.714, 14.947], [8.58, 7.558, 11.282], [8.966, 3.606, 14.742], [6.132, 9.736, 13.301], [0.804, 5.142, 14.162], [8.827, 1.504, 13.219], [3.368, 7.002, 14.608], [7.941, 0.646, 11.676], [6.975, 3.983, 12.993]]}, "notes_on_the_results": {"known_limit": "Where our DFT code holds a lanthanide's 4f shell in the core, it uses pslibrary's PAW files with an added f projector. That projector was set by agreement with VASP, so a repeat in VASP isn't wholly independent. "}, "run_times": ["melt and quench of 2 cells with the learned potential PET-MAD, 64 runs (161 atoms): 2,188 to 4,863 s each on 4 vCPUs (AMD EPYC, Intel Xeon).", "r²SCAN relaxation in our DFT code, 128 runs (161 atoms): 121 to 919 s each on 16 vCPUs (AMD EPYC, Intel Xeon).", "HSE06 single point in our DFT code, 4 runs (161 atoms): 596 to 662 s each on 16 vCPUs (AMD EPYC)."]}